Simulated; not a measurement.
{"property": "migration barrier of a dopant or an impurity", "host": "AlN", "host_structure": "wurtzite", "guest": "Si", "defect": "interstitial Si", "charge": 0, "unpaired_electrons": 0, "choice_of_charge": "A rough first look in r²SCAN tried the charges +4, +2 and 0. This one was taken as the lowest of those over part of the gap. It needn't be the stable one at a given Fermi level.", "definition": "The highest point of the lowest path that was found on which the guest can travel without end in at least one direction, counted from the defect's lowest form (a form is a relaxed local minimum), at a fixed charge and spin. As for diffusion in equilibrium, the path needn't pass through that form, though a guest that starts there has to get out of it first. The guest may take a host atom's site while that atom stays beside it (within 3.3 Å for the lowest form, unless the path has a lower one, and about 4.7 Å on the way, or 0.3 Å more in the larger cell). It leaves out the energy to form the defect, and any trapping at others.", "method": "Plane-wave PAW DFT in our DFT code, on the host's r²SCAN lattice, with the supercell fixed and all atoms free. Forms were relaxed from many starts and joined by climbing-image elastic bands, in r²SCAN at 420 eV, in 96 sites with one mean-value k-point. The search then went on from its low forms and hops in 300 sites with the Γ point. In all it took 211 relaxations and 196 bands in r²SCAN. r²SCAN's barrier is from single points on the deciding structures, at 520 eV with one mean-value k-point. HSE06's adds to each of those the change from r²SCAN to HSE06 in the 96-site cell, where both relaxed the forms and the bands. HSE06 had no search of its own. The barrier has no spin polarisation. Single points at 420 eV, with the searches' k-points, then tested the lowest form and the highest saddle against r²SCAN's triplet and, if that lay under 2.5 eV above, against a start with opposite spins. Warnings about magnetism can come from those. There is no zero-point, thermal, spin–orbit or added dispersion term.", "known_errors": "Against measured barriers of interstitials, r²SCAN missed 13 in covalent semiconductors, mostly silicon, by 0.11 eV on average (at worst 0.75 too low); 5 of H, Li and He in TiO₂, SnO₂ and In₂O₃ by 0.42 eV on average (at worst 1.15 too low); and 10 loosely measured ones, most in nitrides, by 0.43 eV on average (at worst 1.15 too low). HSE06 did about as well. None was of a halogen or in HfO₂, ZrO₂ or Al₂O₃, and a measured barrier can include trapping or be along a harder direction. The search can miss a lower form or path. A second one, with other random starts and twice the effort, moved 3 of 97 barriers by over 0.1 eV. VASP, on the same structures, came within 0.02 eV of 18 r²SCAN barriers of closed-shell defects in hosts with a gap, on average, and 0.11 at worst.", "migration_barrier_eV": {"r2SCAN": 0.7, "HSE06": 0.67}, "r2SCAN_barrier_is_for_travel": "within the (0 0 1) plane", "directions": {"about": "These are r²SCAN's as relaxed, and those by extent count from form A. Directions and planes are in the conventional cell, and stand for their equivalents, which together may span more dimensions than one path does. All but the lowest had a lighter search, and so are upper bounds.", "r2SCAN_barriers_by_extent_of_travel_eV": {"within the (0 0 1) plane": 0.71, "in all three dimensions": 1.46}, "if_it_never_rests_on_a_host_site": {"r2SCAN_barrier_eV": 1.38, "from_a_form_whose_r2SCAN_energy_is_eV": 0.08, "which_is": "Si 1.0 Å from a site of Al, with a displaced Al atom 2.1 Å from it. Nearest to the guest are 2 N at 1.79 to 1.89 Å and 1 Al at 2.14 Å."}}, "path": {"about": "Structures and energies here are r²SCAN's as relaxed, before the final single points, and energies count from form A. A letter stands for all of a form's copies by symmetry, and a hop may be taken either way. Up to five of the lowest forms are listed, with those on the path. Other atoms than those named may lie well off their sites.", "forms": {"A": {"r2SCAN_energy_eV": 0.0, "is": "Si 0.5 Å from a site of N, with a displaced N atom 1.7 Å from it. Nearest to the guest are 1 N at 1.66 Å."}, "B": {"r2SCAN_energy_eV": 0.08, "is": "Si 1.0 Å from a site of Al, with a displaced Al atom 2.1 Å from it. Nearest to the guest are 2 N at 1.79 to 1.89 Å and 1 Al at 2.14 Å."}, "C": {"r2SCAN_energy_eV": 0.2, "is": "Si between the sites. Nearest to the guest are 1 N at 1.72 Å and 1 Al at 2.13 Å."}, "D": {"r2SCAN_energy_eV": 0.2, "is": "Si between the sites. Nearest to the guest are 1 N at 1.75 Å and 1 N at 1.96 Å."}, "E": {"r2SCAN_energy_eV": 0.53, "is": "Si 0.4 Å from a site of N, with a displaced N atom 1.6 Å from it. Nearest to the guest are 1 N at 1.64 Å."}}, "hops": [{"hop": 1, "between": ["A", "E"], "largest_moves": "N by 0.9 Å", "r2SCAN_energies_along_it_eV": [0.0, 0.09, 0.37, 0.51, 0.53]}, {"hop": 2, "between": ["D", "E"], "largest_moves": "Si by 1.2 Å", "r2SCAN_energies_along_it_eV": [0.2, 0.51, 0.71, 0.61, 0.53], "is_the_highest": true}, {"hop": 3, "between": ["D", "D"], "largest_moves": "Si by 0.8 Å, N by 0.8 Å and N by 0.8 Å", "r2SCAN_energies_along_it_eV": [0.2, 0.43, 0.65, 0.42, 0.2]}], "a_sequence_of_hops_that_repeats": [1, 2, 3, 2, 1], "at_the_highest_saddle": "Nearest to the guest are 1 N at 1.65 Å."}, "other_spins_with_energies_over_this_lowest_form": [{"unpaired_electrons": 2, "lowest_form_eV": {"r2SCAN": 0.2, "HSE06": 0.3}, "top_of_its_path_eV": {"r2SCAN": 1.25, "HSE06": 1.39}}], "r2SCAN_as_relaxed_by_sites_in_the_supercell_eV": {"96": 0.92, "300": 0.71, "96, for the larger cell's form and saddle": 0.81}, "structures": {"about": "The cells are the host's r²SCAN ones. The atoms are those within 4.5 Å of the guest, in Å from it, as r²SCAN relaxed them. The saddle needn't lie beside the lowest form.", "space_group": "P6_3mc (186)", "conventional_cell_ang": [[3.107, 0.0, 0.0], [-1.553, 2.69, 0.0], [0.0, 0.0, 4.978]], "supercell_ang": [[0.0, 0.0, 14.935], [15.533, 0.0, 0.0], [-7.767, 13.452, 0.0]], "lowest_form": ["Si 0.00 0.00 0.00", "N -0.01 0.98 1.33", "Al 0.00 -1.93 1.08", "Al -0.01 0.40 -2.21", "Al 1.74 1.47 1.20", "Al -1.75 1.47 1.19", "N -0.01 -1.53 -2.26", "N -1.64 -2.51 0.36", "N 1.63 -2.52 0.36", "N 3.04 0.36 0.38", "N -3.06 0.36 0.38", "N 1.64 1.31 -2.29", "N -1.65 1.31 -2.29", "Al 1.54 -2.38 -1.55", "Al -1.55 -2.38 -1.55", "Al -0.01 0.42 3.23", "N 0.00 -1.52 2.91", "Al 3.07 0.36 -1.55", "Al -3.09 0.36 -1.55", "N 1.61 3.12 0.35", "N -1.62 3.12 0.35", "Al 3.08 -1.47 0.97", "Al -3.09 -1.47 0.97", "Al 1.56 3.04 -1.55", "Al -1.57 3.04 -1.55", "N 1.73 1.33 3.06", "N -1.74 1.33 3.06", "N 3.08 -1.45 -2.12", "Al -0.01 3.90 0.97", "N -3.10 -1.45 -2.12", "Al -0.01 -1.54 -4.13", "N -0.01 3.92 -2.13", "N 3.10 -1.45 2.88", "N -3.11 -1.45 2.88", "Al 1.56 -2.36 3.49", "Al -1.57 -2.36 3.49"], "highest_saddle": ["Si 0.00 0.00 0.00", "N 0.50 1.53 0.37", "Al 0.58 -1.76 1.17", "Al 0.49 0.41 -2.18", "Al -1.14 1.78 1.10", "N -2.40 0.51 0.35", "N -1.03 -2.39 0.33", "Al 2.19 1.56 0.97", "N 0.63 -1.49 -2.38", "Al -0.93 -2.22 -1.59", "Al -2.44 0.48 -1.60", "N -1.05 1.48 -2.35", "Al -2.49 -1.35 0.95", "N 2.15 -2.31 0.33", "N 0.59 -1.42 2.99", "N 2.13 1.36 -2.24", "N -1.02 1.43 2.92", "Al 0.57 0.46 3.38", "Al 2.13 -2.26 -1.60", "N -2.50 -1.32 -2.18", "N -1.13 3.44 0.32", "N 3.63 0.49 0.33", "Al -0.98 3.19 -1.56", "N 2.14 1.37 2.85", "Al 3.65 -1.32 0.92", "Al 3.65 0.47 -1.58", "N -2.51 -1.33 2.84", "N 2.25 3.32 0.32", "Al 2.12 3.15 -1.55", "Al 0.58 4.05 0.88", "Al -1.00 -2.27 3.49", "Al -2.54 0.47 3.45", "Al -1.01 -4.13 0.93", "Al -4.07 1.38 0.91", "N 3.68 -1.33 -2.16", "Al 0.60 -1.43 -4.22"]}, "warnings_in_any_run_including_those_set_aside": {"cutoff_below_recommended": "The cutoff of 420 eV is below the recommended 500 eV.", "neb_end_point": "The first end point is at least 0.665 eV higher than another geometry on the same side of the energy maximum, so the barrier from this end point is underestimated.", "lost_moment": "An atom or the cell lost its initial magnetic moment.", "changed_spin": "The magnetic moment of an atom or the cell changed by 0.0 Bohr magnetons between two SCF runs.", "neb_electronic_states": "The barrier may be based on energies from two different electronic states.", "barrier_in_doubt": "The path is highest at an end point, so it has no barrier, to the accuracy of force_tolerance."}, "run_times": ["a first look at one charge, with several r²SCAN relaxations side by side, in our DFT code (97 atoms): 221 s on 16 vCPUs (AMD EPYC).", "a stretch of the search, which is many r²SCAN relaxations and elastic bands, in our DFT code, 8 runs (97 to 301 atoms): 192 to 6,199 s each on 16 vCPUs (AMD EPYC).", "r²SCAN single point, in our DFT code, 6 runs (97 atoms): 11 to 18 s each on 16 vCPUs (AMD EPYC).", "r²SCAN single point, at the higher cutoff and on the finer mesh, in our DFT code, 9 runs (301 atoms): 43 to 100 s each on 16 vCPUs (AMD EPYC).", "relaxations in r²SCAN and then in HSE06, in our DFT code, 4 runs (97 atoms): 54 to 125 s each on 16 vCPUs (AMD EPYC).", "elastic bands in r²SCAN and then in HSE06, with their ends' relaxations, in our DFT code, 5 runs (97 atoms): 192 to 743 s each on 16 vCPUs (AMD EPYC).", "HSE06 single point, in our DFT code, 2 runs (97 atoms): 35 to 64 s each on 16 vCPUs (AMD EPYC).", "r²SCAN single points that test a closed shell against spin-polarised states, in our DFT code (301 atoms): 375 s on 16 vCPUs (AMD EPYC).", "r²SCAN and HSE06 single points that test a closed shell against spin-polarised states, in our DFT code, 2 runs (97 atoms): 201 to 310 s each on 16 vCPUs (AMD EPYC)."]}